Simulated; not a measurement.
{"title": "Selective deposition: binding and first reactions of Mo(C₆H₆)₂ [bis(benzene)molybdenum] on amorphous WO₃ with 4.1 OH per nm² (a model of tungsten's native oxide)", "notation": "A star marks what is bound to the surface. ·H marks a molecule or ligand that has taken up a hydrogen. C₆H₆ is benzene.", "series": [{"series": "Selective deposition: Mo(C₆H₆)₂ [bis(benzene)molybdenum] on each surface", "what_changes": "the surface"}, {"series": "Selective deposition: each precursor on amorphous WO₃ with 4.1 OH per nm² (a model of tungsten's native oxide)", "what_changes": "the precursor"}], "method": {"slab": "The slab is a free film of fixed area, which a learned potential quenched from the melt, gave three split water molecules on top, and annealed. r²SCAN+rVV10 then relaxed it, and found no lower form in three anneals of 2 ps from 700 K. Its lower part is held, and its back is bare. For this record DFT relaxed all but the 41 held atoms of the slab's 105 (W₂₄H₆O₇₅), in a periodic cell of 13.00 by 13.00 Å at 120° (1.46 nm²) that is 32.5 Å high.", "dft": "Plane-wave PAW DFT, with a cutoff of 540 eV (around which the plane waves fade out), the Γ point alone, Gaussian smearing of 0.01 eV and a dipole correction. Each gas is one molecule in a box, at the same cutoff. Structures were converged on r²SCAN+rVV10's own forces, to 0.03 eV/Å unless a doubt says otherwise, by our optimiser, in which a learned potential only chooses the next point. Each energy is then a single point with a search for lower electronic states, magnetic ones included. The values in HSE06-D3(BJ), optB88-vdW and rev-vdW-DF2 are such single points on r²SCAN+rVV10's structures, and not those methods' own minima or saddles. The values on a finer k-mesh are single points on the same structures. ωB97M-V was run only where r²SCAN+rVV10 gives the slab a gap of over 1.2 eV in all the states concerned.", "search_for_poses": "Poses of the whole molecule were proposed by the learned potential PET-MAD-S 1.6.0 and another learned potential, from 240 starts and by brief heating. DFT relaxed 7 of the lowest. The bound state is the lowest that stayed whole, of those and of the reactions' own starts, and a lower one may exist.", "search_for_reactions": "The sorts of reaction were chosen by rule, from the molecule's groups and the face's sites. Each was searched with the potential PET-MAD (PET-MAD-S 1.6, learned from r²SCAN without spin), with D3(BJ) added, from many docked starts at a few sites of each kind and from the lowest poses, by climbing from half-made bonds and by driving them. A second search with a learned potential proposed further paths. DFT followed the likeliest paths of the likeliest sorts, going by their tops and by how firmly their products are held. A product is its own path's, where one was joined, and a lower one may lie at another site. A saddle has a negative curvature in DFT, and was followed down on both sides. No barrier was searched for between the gas, the bound state and a path's own start. A lower path, or another reaction altogether, may exist.", "warnings": "The optimiser's points go through the program's interface for dynamics, which can warn of a trajectory's energy whenever the search jumps to an unrelated structure. A real change of electronic state at a given structure shows against its single point, and is then listed as a doubt.", "states": "All of these are r²SCAN+rVV10's, unless a key names another method. An atom's number is its place in the cell, and a bonded neighbour is any atom within about 1.3 times the sum of the covalent radii, which at a saddle can be a mere contact. Energies count from the surface before the step, with any arriving gas far away. An imaginary wavenumber is from DFT's curvature along a direction that the optimiser's model gave, so its size is a lower limit. Atoms' moments are Hirshfeld's. A slab's gap and edges are those of the whole thin slab at its k-points, surface states and underside included, so they aren't the material's own. Where a molecule has no bound empty level, its LUMO is a state of its box. The dipole is the whole cell's, and is positive where its positive end is on top. Positions are those of the molecule and the atoms that hold it, with the vacuum along +z."}, "known_errors": ["This method's transition states missed our check against measurements: r²SCAN+rVV10 put 18 of 19, mostly of small molecules on silicon and metals, lower against the gas than experiments do, and was off by 0.38 eV on average (76% of their mean size, or 3.7 decades in a rate at 250 °C), and rev-vdW-DF2 by 0.30 eV (59%). A second check judged r²SCAN+rVV10's mean errors by pass marks that we fixed beforehand. Its measurements are mostly of small molecules, and its desorptions mostly of weakly bound ones, near 200 K. The 55 free-energy barriers to desorption from metals were 22% off, mostly too high, which passes, but is no better than guessing one value for all (rev-vdW-DF2 was 30% off, mostly too low, and misses). Without Au and Ag r²SCAN+rVV10's error is 32%, which would miss. The 31 on bare oxides and graphite were 18% off, which passes (rev-vdW-DF2 was 29% off, and misses). The 20 prefactors of desorption were 1.5 decades off, mostly too high, which only just passes, but is no better than guessing one value for all. The 16 free-energy barriers to a first reaction on metals were 26% off, mostly too low, which misses (rev-vdW-DF2 was 26% off, mostly too low, and misses). The 14 free-energy barriers to a layer's decomposition on metals were 51% off, mostly too high, which misses, and is no better than guessing one value for all (rev-vdW-DF2 was 50% off, and misses). The worst was four times too high, in a perfect layer that left its fragments no free site, and 3 more layers gave no value. The 10 chances that a precursor reacts at a collision were 4.2 decades off, too high in 8, which misses, and is no better than guessing one value for all (rev-vdW-DF2 was 4.0 decades off, too high in 8, and misses). About half of those references are our estimates from the dose that saturates a face, whereas the calculation is for its best site. The 12 chances that H₂ or CH₄ reacts at a collision with a metal were 1.6 decades off, too high in 12, which passes (rev-vdW-DF2 was 1.0 decades off, too high in 10, and passes). The 43 full layers' densities were 27% off, which misses. On metals the outcome was right for 42 of 43 molecules that react on heating, and 18 of 27 that leave whole, which misses. Another 5 of its slowest cases hadn't ended. No rate was checked for a precursor of Mo, Ru or Hf, on a native oxide, or for any precursor on a layer.", "In r²SCAN+rVV10, 39 bound states moved by 0.02 eV on average (1% of the binding), and by 0.2 eV at most. The tops of 34 fastest reactions moved by 0.11 eV (11% of the barrier): four were lower by 0.1 to 0.5 eV, and three were higher, the worst by 0.8 and 1.2 eV. Once a slower reaction's top fell by 0.5 eV, which made it the fastest. Both searches share their potentials and their rules for sites, so they can miss the same path.", "Outside the rates, energies are electronic ones, extrapolated to no smearing, with no zero-point, thermal or entropy terms and no spin–orbit coupling. They hold for this slab and coverage, and the slab's size wasn't varied for this case.", "The face is one ideal slab, without steps, defects or impurities other than any that its description names, and it carries one such molecule in each cell.", "These are calculated steps on ideal slabs, and no forecast of whether or where a film grows, even where the methods agree. A rule that we built on such steps called 22 of 50 published cases of selective deposition rightly (44%), where always saying “no selectivity” gets 25."], "doubts": ["This is one patch of 1.5 nm² of one glass, whose sites differ from each other and from other patches'. All of its W is W(VI), where a real native oxide has lower oxides and the metal beneath it, which can take or give electrons.", "Some of these results are doubtful; see the notes after them."], "binding": {"value": {"quantity": "adsorption energy, which is negative where it binds. With its sign turned it's the barrier to desorption, if none lies in the way of adsorption", "eV": {"r²SCAN+rVV10": -1.5, "HSE06-D3(BJ)": -1.41, "optB88-vdW": -1.57, "rev-vdW-DF2": -1.26, "r²SCAN+rVV10 on a finer k-mesh": -1.47}, "agreement": "The slab's 4 methods with dispersion agree on the sign, and span 0.31 eV, or 21% of r²SCAN+rVV10's value."}, "relaxed_poses_above_the_lowest_in_r²SCAN+rVV10_eV": "0.00, 0.00, 0.05, 0.14, 0.64, 0.64, 1.34. These are the relaxations' own energies, before any search for a lower magnetic state.", "held_by": "its charge, as an ion, with no bond or hydrogen bond, going by distances", "shortest_distances_Å": {"its H to the face's O": 2.35}, "states": {"the surface alone": {"bonded_neighbours_Å": {"O4": "H99 0.97, W5 1.93", "O14": "W17 1.86, W41 1.93"}, "bader_charges_e": {"O4": -1.14, "O14": -1.1}, "gap_eV": {"r²SCAN+rVV10": 2.83, "HSE06-D3(BJ)": 3.83}, "band_edges_from_the_vacuum_eV": {"r²SCAN+rVV10": {"highest_filled": -8.19, "lowest_empty": -5.36}, "HSE06-D3(BJ)": {"highest_filled": -8.97, "lowest_empty": -5.14}}, "dipole_e_Å": 0.36}, "the free molecule": {"bonded_neighbours_Å": {"Mo106": "12 C at 2.28 to 2.28", "H117": "C111 1.08", "H125": "C119 1.08"}, "bader_charges_e": {"Mo106": 1.01, "H117": 0.03, "H125": 0.03}, "homo_lumo_gap_eV": {"r²SCAN+rVV10": 1.88, "HSE06-D3(BJ)": 2.77}}, "the bound molecule": {"bonded_neighbours_Å": {"O4": "H99 0.97, W5 1.96", "O14": "W17 1.86, W41 1.94", "Mo106": "12 C at 2.26 to 2.30", "H117": "C111 1.08", "H125": "C119 1.08"}, "bader_charges_e": {"O4": -1.17, "O14": -1.12, "Mo106": 1.26, "H117": 0.11, "H125": 0.1, "sum over the atoms from the gas": 0.83}, "moments_muB": {"cell": 0.0, "Mo106": 0.77, "W81": -0.13}, "gap_eV": {"r²SCAN+rVV10": 0.02, "HSE06-D3(BJ)": 0.13}, "dipole_e_Å": 2.15}}, "vibrations": {"method": "r²SCAN+rVV10, harmonic, with imaginary wavenumbers written as negative", "moving_atoms": "C12H12Mo", "zero_point_energy_less_the_reactants_eV": 0.07, "wavenumbers_per_cm": [3210, 3205, 3201, 3197, 3197, 3193, 3193, 3186, 3186, 3180, 3179, 3176, 1528, 1525, 1488, 1487, 1459, 1458, 1452, 1451, 1406, 1380, 1349, 1346, 1168, 1165, 1159, 1157, 1148, 1145, 1039, 1033, 1023, 1021, 1015, 1012, 983, 976, 969, 954, 932, 924, 905, 899, 874, 873, 857, 854, 790, 783, 656, 639, 625, 624, 609, 608, 467, 464, 413, 411, 387, 384, 344, 342, 337, 287, 124, 115, 79, 71, 52, 47, 42, 36, 20]}, "positions_Å": "O4 -0.58 7.13 14.83; W5 -0.72 8.14 13.16; O14 3.98 10.47 15.35; W17 5.29 11.77 15.64; W41 2.45 9.75 14.40; H99 -1.37 6.58 14.96; Mo106 0.32 10.24 19.04; C107 -1.32 11.28 17.81; C108 -1.83 11.03 19.11; C109 -1.82 9.71 19.63; C110 -1.30 8.65 18.85; C111 -0.79 8.90 17.55; C112 -0.80 10.22 17.04; H113 -1.29 12.29 17.42; H114 -2.20 11.85 19.71; H115 -2.20 9.52 20.62; H116 -1.28 7.64 19.24; H117 -0.37 8.11 16.95; H118 -0.39 10.42 16.05; C119 2.49 10.65 18.47; C120 2.01 11.76 19.21; C121 1.45 11.57 20.50; C122 1.38 10.26 21.05; C123 1.86 9.15 20.30; C124 2.41 9.35 19.01; H125 2.91 10.79 17.48; H126 2.05 12.76 18.78; H127 1.05 12.41 21.05; H128 0.92 10.10 22.01; H129 1.77 8.15 20.70; H130 2.75 8.50 18.42"}, "notes_on_the_binding": ["HSE06-D3(BJ)'s values are less sure, since the program warned of the surface alone and the bound molecule (dispersion reference change, gap may close)."], "reactions": [{"sort": "loss of its C₆H₆ to the gas", "equation": "Mo(C₆H₆)₂ → Mo(C₆H₆)* + C₆H₆", "outcome": "DFT joined no sound path from the reactants to the product. Nor did it find a saddle near the proposed top. The product has a lower form, which DFT relaxed from another start, and the way to it wasn't calculated.", "doubts": ["Some of these results are doubtful; see the notes after them."], "values": [{"quantity": "barrier, from the bound molecule to the constrained top", "eV": {"HSE06-D3(BJ)": 1.42, "optB88-vdW": 0.98, "rev-vdW-DF2": 1.06, "r²SCAN+rVV10 on a finer k-mesh": 1.19}}, {"quantity": "energy of the constrained top, from the reactants apart", "eV": {"HSE06-D3(BJ)": 0.0, "optB88-vdW": -0.59, "rev-vdW-DF2": -0.2, "r²SCAN+rVV10 on a finer k-mesh": -0.29}}, {"quantity": "reaction energy with the by-product in the gas, from the reactants apart", "eV": {"r²SCAN+rVV10": -0.72, "HSE06-D3(BJ)": -0.73, "optB88-vdW": -0.58, "rev-vdW-DF2": -0.24, "r²SCAN+rVV10 on a finer k-mesh": -0.7}, "agreement": "The slab's 4 methods with dispersion agree on the sign, and span 0.49 eV, or 68% of r²SCAN+rVV10's value."}, {"quantity": "the same, with the product in its settled form", "eV": {"r²SCAN+rVV10": -0.93, "HSE06-D3(BJ)": -0.85, "optB88-vdW": -1.03, "rev-vdW-DF2": -0.75, "r²SCAN+rVV10 on a finer k-mesh": -0.94}, "agreement": "The slab's 4 methods with dispersion agree on the sign, and span 0.28 eV, or 30% of r²SCAN+rVV10's value."}], "notes": ["HSE06-D3(BJ)'s values are less sure, since the program warned of the surface before the step, the surface after the step, the constrained top and the settled product (dispersion reference change, gap may close)."], "states": [{"state": "the constrained top", "lengths_Å": {"Mo106–O52": 1.83, "Mo106–C107": 5.27, "Mo106–C108": 4.81, "Mo106–C110": 3.22, "Mo106–C111": 3.89, "Mo106–C112": 4.87}, "bonded_neighbours_Å": {"O52": "Mo106 1.83, W45 2.04", "Mo106": "O52 1.83, O54 2.39, C120 2.18, C124 2.21, C121 2.21, C119 2.22, C123 2.24, C122 2.29", "C107": "H113 1.08, C108 1.39, C112 1.40", "C108": "H114 1.08, C107 1.39, C109 1.39", "C109": "H115 1.08, C110 1.39, C108 1.39", "C110": "H116 1.08, C111 1.39, C109 1.39", "C111": "H117 1.08, C110 1.39, C112 1.39", "C112": "H118 1.08, C111 1.39, C107 1.40"}, "bader_charges_e": {"O52": -1.08, "Mo106": 1.68, "C107": -0.03, "C108": -0.01, "C109": -0.02, "C110": -0.05, "C111": -0.02, "C112": -0.03}, "moments_muB": {"cell": 0.0, "W41": 0.13}, "gap_eV": {"r²SCAN+rVV10": 0.14, "HSE06-D3(BJ)": 0.31}, "dipole_e_Å": 1.45}, {"state": "the surface after the step", "is": "a minimum", "lengths_Å": {"Mo106–O56": 2.07}, "bonded_neighbours_Å": {"O56": "H102 0.97, W73 2.06, Mo106 2.07", "Mo106": "O56 2.07, O8 2.17, O100 2.17, C109 2.20, C112 2.21, C107 2.25, C110 2.27, C111 2.30, C108 2.33"}, "bader_charges_e": {"O56": -1.24, "Mo106": 1.72}, "moments_muB": {"cell": 0.0, "Mo106": 1.49, "W17": -0.47, "W69": -0.33, "W33": -0.19}, "gap_eV": {"r²SCAN+rVV10": 0.31, "HSE06-D3(BJ)": 0.73}, "band_edges_from_the_vacuum_eV": {"r²SCAN+rVV10": {"highest_filled": -4.35, "lowest_empty": -4.04}, "HSE06-D3(BJ)": {"highest_filled": -4.62, "lowest_empty": -3.89}}, "dipole_e_Å": 1.39, "other_bonds_since_the_reactants": "O8–Mo106 and O100–Mo106 formed"}, {"state": "the settled product", "bonded_neighbours_Å": {"O56": "H102 0.98, W73 2.05, Mo106 2.08", "Mo106": "O56 2.08, O8 2.11, O100 2.23, C111 2.19, C108 2.26, C109 2.29, C110 2.31, C112 2.33, C107 2.35"}, "bader_charges_e": {"O56": -1.19, "Mo106": 1.44}, "gap_eV": {"r²SCAN+rVV10": 0.41, "HSE06-D3(BJ)": 0.92}, "dipole_e_Å": 1.12}], "positions_Å": {"the constrained top": "W45 6.11 5.02 15.27; O52 5.87 6.65 16.46; Mo106 4.90 7.34 17.86; C107 9.25 7.36 20.83; C108 9.43 7.61 19.47; C109 8.62 6.96 18.54; C110 7.64 6.06 18.96; C111 7.49 5.79 20.31; C112 8.28 6.45 21.25; H113 9.87 7.86 21.56; H114 10.17 8.31 19.13; H115 8.76 7.14 17.48; H116 7.07 5.50 18.24; H117 6.77 5.05 20.64; H118 8.16 6.24 22.31; C119 5.56 8.27 19.77; C120 5.15 9.27 18.85; C121 3.83 9.22 18.30; C122 2.94 8.18 18.69; C123 3.40 7.11 19.50; C124 4.71 7.15 20.05; H125 6.58 8.26 20.12; H126 5.83 10.05 18.54; H127 3.51 9.96 17.58; H128 1.98 8.11 18.20; H129 2.76 6.25 19.68; H130 5.06 6.34 20.66", "the surface after the step": "W45 6.10 5.33 15.45; O52 6.30 6.74 16.39; Mo106 9.34 5.21 17.09; C107 8.56 6.05 19.04; C108 9.04 7.16 18.34; C109 10.32 7.09 17.70; C110 11.22 6.03 18.07; C111 10.76 4.98 18.88; C112 9.40 4.91 19.28; H113 7.52 6.03 19.36; H114 8.39 8.00 18.14; H115 10.66 7.90 17.08; H116 12.23 6.01 17.67; H117 11.41 4.14 19.07; H118 9.04 4.06 19.84"}, "notes_on_the_results": {"doubts": ["Its top is no saddle, but a structure on the way that stands in for one, so it's rough.", "The relaxation of the arriving gas ran out of steps, with a largest force of 0.04 eV/Å."]}}, {"sort": "addition of the face's O–H to its C₆H₆ ligand and its Mo", "equation": "O–H* + Mo(C₆H₆)₂ → O–Mo(C₆H₆)(C₆H₆·H)*", "reacting_bonds": {"where_the_path's_search_began": "at an OH bonded to one W, with that group's own hydrogen", "bonds_to_form": ["H102–C107", "Mo106–O56"], "bonds_to_break": ["O56–H102"], "bonds_free_to_break_or_stay": ["Mo106–C107"]}, "outcome": "Two saddles were found on the path.", "doubts": ["Some of these results are doubtful; see the notes after them."], "values": [{"quantity": "barrier, from the bound molecule to the highest saddle", "eV": {"r²SCAN+rVV10": 1.25, "HSE06-D3(BJ)": 1.07, "optB88-vdW": 1.12, "rev-vdW-DF2": 1.16}}, {"quantity": "energy of the highest saddle, from the reactants apart", "eV": {"r²SCAN+rVV10": -0.25, "HSE06-D3(BJ)": -0.34, "optB88-vdW": -0.45, "rev-vdW-DF2": -0.11, "r²SCAN+rVV10 on a finer k-mesh": -0.25}, "agreement": "The slab's 4 methods with dispersion agree on the sign, and span 0.34 eV, or 136% of r²SCAN+rVV10's value."}, {"quantity": "reaction energy with all the products on the surface, from the reactants apart", "eV": {"r²SCAN+rVV10": -1.1, "HSE06-D3(BJ)": -1.02, "optB88-vdW": -1.29, "rev-vdW-DF2": -0.92, "r²SCAN+rVV10 on a finer k-mesh": -1.1}, "agreement": "The slab's 4 methods with dispersion agree on the sign, and span 0.37 eV, or 34% of r²SCAN+rVV10's value."}], "notes": ["Where two minima follow each other on the path, the saddle between them wasn't located. They can differ in conformation or in bonding.", "HSE06-D3(BJ)'s values are less sure, since the program warned of the surface before the step, the path's start, saddle 1, saddle 2 and the path's end (dispersion reference change, gap may close, unstable filling)."], "states": [{"state": "saddle 2", "is": "a saddle", "energy_eV": -0.25, "lengths_Å": {"H102–C107": 1.11, "Mo106–O56": 3.27, "O56–H102": 2.35, "Mo106–C107": 2.59}, "angles_deg": {"O56–H102–C107": 134, "Mo106–C107–H102": 83, "H102–O56–Mo106": 54, "C107–Mo106–O56": 66}, "imaginary_wavenumber_per_cm": 173, "bonded_neighbours_Å": {"O56": "W73 1.73", "H102": "C107 1.11", "Mo106": "12 C at 2.23 to 2.59", "C107": "H113 1.10, H102 1.11, C112 1.49, C108 1.49, Mo106 2.59"}, "bader_charges_e": {"O56": -0.94, "H102": 0.07, "Mo106": 1.25, "C107": 0.02, "sum over the atoms from the gas": 0.88}, "gap_eV": {"r²SCAN+rVV10": 0.71, "HSE06-D3(BJ)": 1.44}, "dipole_e_Å": 1.99}, {"state": "the path's end", "is": "a minimum", "energy_eV": -1.1, "lengths_Å": {"H102–C107": 1.09, "Mo106–O56": 2.15, "O56–H102": 2.45, "Mo106–C107": 2.91}, "bonded_neighbours_Å": {"O56": "W73 1.77, Mo106 2.15", "H102": "C107 1.09", "Mo106": "O56 2.15, 11 C at 2.25 to 2.43", "C107": "H102 1.09, H113 1.10, C108 1.50, C112 1.51"}, "bader_charges_e": {"O56": -1.02, "H102": 0.02, "Mo106": 1.4, "C107": 0.11, "sum over the atoms from the gas": 0.94}, "gap_eV": {"r²SCAN+rVV10": 0.49, "HSE06-D3(BJ)": 1.16}, "dipole_e_Å": 1.69}], "notes_on_the_results": {"doubts": ["A lower electronic state turned up at the path's start, and was relaxed there. The path itself was followed in a higher one.", "The total spin changes between the reactants apart and the path's start. The crossing between the spin states wasn't calculated, and may lie higher or slow the step.", "The total spin changes between the path's start and saddle 1. The crossing between the spin states wasn't calculated, and may lie higher or slow the step.", "The relaxation of the arriving gas ran out of steps, with a largest force of 0.04 eV/Å."]}}, {"sort": "scission of one of its C–H bonds", "equation": "Mo(C₆H₆)₂ → C₁₂H₁₁Mo* + H*, by C–H scission", "reacting_bonds": {"where_the_path's_search_began": "at a C bonded to two C, one H and one Mo, with the molecule's H brought to an O atom bonded to one W, and its C to a W atom bonded to four O, across the bond between those", "bonds_to_form": ["H113–O74", "C107–W29"], "bonds_to_break": ["C107–H113"], "bonds_free_to_break_or_stay": ["O74–W29"]}, "outcome": "Two saddles were found on the path.", "doubts": ["Some of these results are doubtful; see the notes after them."], "values": [{"quantity": "barrier, from the bound molecule to the highest saddle", "eV": {"r²SCAN+rVV10": 1.77, "HSE06-D3(BJ)": 1.74, "optB88-vdW": 1.67, "rev-vdW-DF2": 1.62, "r²SCAN+rVV10 on a finer k-mesh": 1.74}, "agreement": "The slab's 4 methods with dispersion span 0.15 eV, or 8% of r²SCAN+rVV10's value."}, {"quantity": "energy of the highest saddle, from the reactants apart", "eV": {"r²SCAN+rVV10": 0.27, "HSE06-D3(BJ)": 0.33, "optB88-vdW": 0.1, "rev-vdW-DF2": 0.35, "r²SCAN+rVV10 on a finer k-mesh": 0.27}, "agreement": "The slab's 4 methods with dispersion agree on the sign, and span 0.25 eV, or 93% of r²SCAN+rVV10's value."}, {"quantity": "reaction energy with all the products on the surface, from the reactants apart", "eV": {"r²SCAN+rVV10": -0.35, "HSE06-D3(BJ)": -0.46, "optB88-vdW": -0.37, "rev-vdW-DF2": -0.08, "r²SCAN+rVV10 on a finer k-mesh": -0.34}, "agreement": "The slab's 4 methods with dispersion agree on the sign, and span 0.38 eV, or 109% of r²SCAN+rVV10's value."}], "notes": ["Where two minima follow each other on the path, the saddle between them wasn't located. They can differ in conformation or in bonding.", "HSE06-D3(BJ)'s values are less sure, since the program warned of the surface before the step, the path's start, saddle 1, saddle 2 and the path's end (dispersion reference change, gap may close)."], "states": [{"state": "saddle 2", "is": "a saddle", "energy_eV": 0.27, "lengths_Å": {"H113–O74": 1.34, "C107–W29": 2.23, "C107–H113": 2.14, "O74–W29": 1.77}, "angles_deg": {"C107–H113–O74": 93, "W29–O74–H113": 113, "H113–C107–W29": 73, "O74–W29–C107": 79}, "imaginary_wavenumber_per_cm": 1086, "bonded_neighbours_Å": {"W29": "O74 1.77, O18 1.81, O26 1.86, O63 1.90, C107 2.23", "O74": "W29 1.77", "C107": "C108 1.41, C112 1.44, W29 2.23, Mo106 2.30", "H113": "Mo106 1.88"}, "bader_charges_e": {"W29": 2.92, "O74": -0.93, "C107": -0.38, "H113": 0.18, "sum over the atoms from the gas": 0.45}, "gap_eV": {"r²SCAN+rVV10": 0.34, "HSE06-D3(BJ)": 0.83}, "dipole_e_Å": 1.56, "other_bonds_since_the_reactants": "Mo106–H113 formed"}, {"state": "the path's end", "is": "a minimum", "energy_eV": -0.35, "lengths_Å": {"H113–O74": 0.97, "C107–W29": 2.24, "C107–H113": 2.33, "O74–W29": 1.9}, "bonded_neighbours_Å": {"W29": "O18 1.79, O26 1.83, O63 1.83, O74 1.90, C107 2.24", "O74": "H113 0.97, W29 1.90", "C107": "C108 1.43, C112 1.43, W29 2.24, Mo106 2.28", "H113": "O74 0.97"}, "bader_charges_e": {"W29": 2.9, "O74": -1.11, "C107": -0.41, "H113": 0.56, "sum over the atoms from the gas": 0.88}, "moments_muB": {"cell": 0.0, "W69": -0.31, "W29": -0.25}, "gap_eV": {"r²SCAN+rVV10": 0.27, "HSE06-D3(BJ)": 0.79}, "dipole_e_Å": 1.99}], "notes_on_the_results": {"doubts": ["Intermediate 1 lies 1.52 eV above the path's start. No path up to it was converged, so a higher saddle may lie there.", "A lower electronic state turned up at the path's start and the path's end, and was relaxed there. The path itself was followed in a higher one.", "The relaxation of the arriving gas ran out of steps, with a largest force of 0.04 eV/Å."]}}], "rates": {"about": "Rates are by transition-state theory, from each named method's energies on r²SCAN+rVV10's structures, with a value for each temperature. The spread is the range of the methods' logarithms. rev-vdW-DF2 and optB88-vdW are close kin, so their agreement shows little. Gases are ideal, with their translation, rigid rotation, symmetry number and spin. Calculated vibrations are r²SCAN+rVV10's harmonic ones, of the whole molecule and of the surface's light atoms that it engages. A small imaginary one counts as real, and any under 50 cm⁻¹ is raised to that. Estimated vibrations come from a rule of ours, which turns a gas's rigid motions into soft vibrations and is fitted to calculated ones, so their prefactors are only typical ones. On 919 calculated states, most of them outside that fit, it misses the free energy's thermal part by 12% on average (about 13-fold in a rate at 280 °C), and by far more with bulky ligands, so it's shifted to match a like calculated state where there is one. Every site is taken to cover 0.2 nm², to match the calculated one, to ignore its neighbours and to trap each molecule that strikes it while it's empty. Desorption follows from that by detailed balance. “At once” marks a constant over kT/h, about 10¹³ s⁻¹, where this theory fails and no spread is given. A reaction's rate is how fast an unreacted site is converted for good, if that were its only reaction. A product can fall back until its by-product leaves, or until a further step uses it up, which is assumed to take a second. Only the time that a site spends unreacted is counted, so a rate can exceed that step's. The rate includes the wait for a molecule, so it can't exceed the collisions, and methods that all reach that limit may still differ on the barrier. Tunnelling, other conformers and a weakly bound molecule's free gliding are left out, so the spread isn't the whole error. These are single steps on an ideal face, and not rates of growth.", "celsius": [150, 250, 350, 450], "gas_pressure_Pa": 10, "log10_collisions_with_a_site_per_second": [4.2, 4.2, 4.1, 4.1], "the_whole_molecule": {"vibrations": "calculated", "entropy_of_adsorption_J_per_mol_K_at_250_C_and_1_bar": -164, "desorption": {"log10_prefactor_per_second_at_250_C": 16.5, "arrhenius_activation_energy_eV_at_250_C": {"r²SCAN+rVV10": 1.34, "rev-vdW-DF2": 1.11, "optB88-vdW": 1.42, "HSE06-D3(BJ)": 1.26}, "log10_rate_constant_per_second": {"r²SCAN+rVV10": [0.5, 3.6, 5.6, 7.1], "rev-vdW-DF2": [3.3, 5.8, 7.5, 8.7], "optB88-vdW": [-0.4, 2.9, 5.0, 6.6], "HSE06-D3(BJ)": [1.5, 4.4, 6.3, 7.7], "spread": [3.7, 2.9, 2.5, 2.1]}}, "log10_share_of_sites_taken_if_it_did_not_react": {"r²SCAN+rVV10": [0.0, -0.1, -1.5, -3.0], "rev-vdW-DF2": [0.0, -1.7, -3.4, -4.6], "optB88-vdW": [0.0, 0.0, -1.0, -2.5], "HSE06-D3(BJ)": [0.0, -0.4, -2.2, -3.6], "spread": [0.0, 1.7, 2.4, 2.1]}}, "reactions": [{"equation": "Mo(C₆H₆)₂ → Mo(C₆H₆)* + C₆H₆", "note": "A constrained structure stands in for its transition state, so its rate is rough.", "vibrations": "calculated and estimated", "over_its_transition_state_from_the_bound_molecule": {"log10_prefactor_per_second_at_250_C": 12.3, "arrhenius_activation_energy_eV_at_250_C": {"rev-vdW-DF2": 1.07, "optB88-vdW": 0.99, "HSE06-D3(BJ)": 1.42}, "log10_rate_constant_per_second": {"rev-vdW-DF2": [2.1, 3.7, 4.9], "optB88-vdW": [0.6, 2.8, 4.4, 5.5], "HSE06-D3(BJ)": [-4.6, -1.3, 2.5]}}, "log10_chance_that_a_colliding_molecule_reacts_before_it_leaves": {"rev-vdW-DF2": [-3.6], "optB88-vdW": [0.0, -0.3, -1.1], "HSE06-D3(BJ)": [-6.1, -5.7, -5.5, -5.2]}, "log10_rate_per_site_per_second_if_it_were_the_only_reaction": {"rev-vdW-DF2": [0.3, 0.3], "optB88-vdW": [0.6, 2.8, 2.9], "HSE06-D3(BJ)": [-4.6, -1.8, -1.3, -1.1]}}, {"equation": "O–H* + Mo(C₆H₆)₂ → O–Mo(C₆H₆)(C₆H₆·H)*", "note": "By r²SCAN+rVV10 at 150 °C its product mostly falls back, so its rate rests on the assumed further step, and would be higher if that is quicker.", "vibrations": "calculated and estimated", "over_its_transition_state_from_the_bound_molecule": {"log10_prefactor_per_second_at_250_C": 12.3, "log10_rate_constant_per_second": {"r²SCAN+rVV10": [-2.6, 0.3, 3.6], "rev-vdW-DF2": [-1.5, 1.2, 4.3], "optB88-vdW": [-1.1, 1.5, 4.5], "HSE06-D3(BJ)": [1.9, 3.6, 4.8]}}, "log10_rate_per_site_per_second_if_it_were_the_only_reaction": {"r²SCAN+rVV10": [-5.0, -4.3, -5.1, -6.2], "rev-vdW-DF2": [-4.4, -5.4, -6.6, -7.5], "optB88-vdW": [-3.6, -3.6, -4.9], "HSE06-D3(BJ)": [-5.0, -4.6, -5.8, -6.8]}}, {"equation": "Mo(C₆H₆)₂ → C₁₂H₁₁Mo* + H*, by C–H scission", "note": "By r²SCAN+rVV10 at 150 °C its product mostly falls back, so its rate rests on the assumed further step, and would be higher if that is quicker.", "vibrations": "calculated and estimated", "over_its_transition_state_from_the_bound_molecule": {"log10_prefactor_per_second_at_250_C": 12.3, "log10_rate_constant_per_second": {"r²SCAN+rVV10": [-8.1, -4.2, -1.5], "rev-vdW-DF2": [-6.3, -2.8, -0.3, 1.4], "optB88-vdW": [-7.0, 1.0], "HSE06-D3(BJ)": [-7.8, -4.0, -1.4, 0.6]}}, "log10_rate_per_site_per_second_if_it_were_the_only_reaction": {"r²SCAN+rVV10": [-13.9, -11.5, -11.2, -11.5], "rev-vdW-DF2": [-14.4, -13.4, -13.4, -13.4], "optB88-vdW": [-14.5, -11.9, -11.1, -11.3], "HSE06-D3(BJ)": [-11.7, -10.0, -10.4, -10.7], "spread": [2.8, 3.4]}}]}, "notes_on_the_results": {"doubts": ["In r²SCAN+rVV10 both the bound molecule and the face have gained spin, so an electron has probably moved between them, and the binding includes that.", "The bound molecule is an ion, with a Bader charge of +0.8 e and no bond to the face.", "D3's coefficients for W switch near these structures, by a step of about 0.13 eV for each such atom, so HSE06-D3(BJ)'s values are less sure.", "The relaxation of the free molecule ran out of steps, with a largest force of 0.04 eV/Å."]}, "run_times": ["placing of the adsorbate's starts, by geometry alone: 8 s on 4 vCPUs (Intel Xeon).", "relaxations with a learned potential, and not DFT, 2 runs (130 atoms): 2 to 54 s each on one shared H100.", "anneals by molecular dynamics, and relaxations with a learned potential, and not DFT, 4 runs (118 to 130 atoms): 36 to 102 s each on one shared H100.", "search for poses with the learned potential PET-MAD-S 1.6.0 and D3 (130 atoms): 1,864 s on 16 vCPUs (Intel Xeon).", "r²SCAN+rVV10 relaxation, with the learned potential PET-MAD choosing the steps, 20 runs (105 to 130 atoms): 43 to 6,648 s each on 16 vCPUs (AMD EPYC, Intel Xeon).", "r²SCAN+rVV10 single point, with a search for lower electronic states, 32 runs (105 to 130 atoms): 87 to 1,926 s each on 16 vCPUs (AMD EPYC, Intel Xeon).", "r²SCAN+rVV10 relaxation of a molecule in the DFT code, with the learned potential PET-MAD choosing the steps, 3 runs (12 to 25 atoms): 79 to 354 s each on 8 vCPUs (AMD EPYC, Intel Xeon).", "r²SCAN+rVV10 single point of a molecule in the DFT code, with a search for lower electronic states, 4 runs (12 to 25 atoms): 46 to 87 s each on 8 vCPUs (AMD EPYC, Intel Xeon).", "search for the step's paths with the learned potential PET-MAD and D3(BJ), 3 runs (130 atoms): 5,586 to 8,868 s each on 32 vCPUs (AMD EPYC, Intel Xeon).", "first guesses at the step's saddles with the learned potential PET-MAD and D3(BJ), 3 runs (130 atoms): 346 to 482 s each on 16 vCPUs (AMD EPYC).", "searches for saddles and their ends with a learned potential, and not DFT, 9 runs (130 atoms): 36 to 488 s each on one shared H100.", "turning groups about their bonds, with no energies, 3 runs: 2 to 4 s each on 4 vCPUs (AMD EPYC).", "checks of the proposed structures with the learned potential PET-MAD and D3(BJ), 3 runs (130 atoms): 265 to 658 s each on 8 vCPUs (AMD EPYC, Intel Xeon).", "r²SCAN+rVV10 search for saddles and their ends in the DFT code, with the learned potential PET-MAD choosing the steps, 3 runs (130 atoms): 2,626 to 13,735 s each on 32 vCPUs (AMD EPYC, Intel Xeon).", "search for the lowest product with the learned potential PET-MAD and D3(BJ) (130 atoms): 546 s on 16 vCPUs (Intel Xeon).", "r²SCAN+rVV10 search near a path's top in the DFT code, with the learned potential PET-MAD choosing the steps (130 atoms): 339 s on 16 vCPUs (AMD EPYC).", "rev-vdW-DF2 single point, with a search for lower electronic states, 5 runs (105 to 130 atoms): 56 to 275 s each on 16 vCPUs (AMD EPYC, Intel Xeon).", "optB88-vdW single point, with a search for lower electronic states, 5 runs (105 to 130 atoms): 71 to 222 s each on 16 vCPUs (AMD EPYC, Intel Xeon).", "HSE06-D3(BJ) single point, with a search for lower electronic states, 4 runs (118 to 130 atoms): 617 to 1,845 s each on 16 vCPUs (AMD EPYC, Intel Xeon).", "rev-vdW-DF2 single point of a molecule in the DFT code, with a search for lower electronic states, 2 runs (12 to 25 atoms): 17 to 34 s each on 8 vCPUs (AMD EPYC, Intel Xeon).", "optB88-vdW single point of a molecule in the DFT code, with a search for lower electronic states, 2 runs (12 to 25 atoms): 25 to 50 s each on 8 vCPUs (AMD EPYC).", "HSE06-D3(BJ) single point of a molecule in the DFT code, with a search for lower electronic states (25 atoms): 10 s on one H200.", "HSE06-D3(BJ) single point of a molecule in the DFT code, with a search for lower electronic states (12 atoms): 31 s on 8 vCPUs (AMD EPYC).", "HSE06-D3(BJ) single point, with a search for lower electronic states (105 atoms): 19 s on one H200.", "rev-vdW-DF2 single points on 4 structures in the DFT code, with a search for lower electronic states, 2 runs (130 atoms): 1,106 to 1,360 s each on 16 vCPUs (Intel Xeon).", "optB88-vdW single points on 4 structures in the DFT code, with a search for lower electronic states, 2 runs (130 atoms): 397 to 398 s each on 16 vCPUs (AMD EPYC).", "HSE06-D3(BJ) single points on 4 structures in the DFT code, with a search for lower electronic states, 2 runs (130 atoms): 2,531 to 3,959 s each on 16 vCPUs (AMD EPYC).", "r²SCAN+rVV10 single points on 4 structures in the DFT code, with a search for lower electronic states, 2 runs (130 atoms): 7,014 to 9,971 s each on 16 vCPUs (Intel Xeon).", "r²SCAN+rVV10 force constants by finite differences in the DFT code, 8 runs (105 to 130 atoms): 351 to 2,913 s each on 16 vCPUs (AMD EPYC, Intel Xeon).", "r²SCAN+rVV10 force constants by finite differences in the DFT code, 2 runs (12 to 25 atoms): 1,203 to 1,392 s each on 8 vCPUs (AMD EPYC, Intel Xeon)."]}